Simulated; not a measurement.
{"formula": "Sc3NiB7", "space_group": "Cmcm", "property": "electric field gradients and quadrupole couplings", "method": {"name": "r²SCAN", "program": "our DFT code", "known_error": "In our tests on 74 crystals, 83 quadrupole couplings of various elements lay typically 10% from the measured ones, and within 25% four times in five, though small ones can be far off."}, "notes": ["The gradients are for atoms at rest. Vzz is the tensor's principal value of largest size. A coupling is the size of eQVzz/h, for the isotope's tabulated quadrupole moment Q (Stone, IAEA, INDC(NDS)-0833, 2021). A site's number counts its element's sites in the structure's order.", "The gradient at Ni is less sure than the known error says. In our repeats of gradients over 0.3 × 10²¹ V/m² that passed our other checks, our DFT code's and VASP's sizes differed by over a quarter at 17 of 48 sites of Ni and 12 of 44 of Ir, against 4% of all others."], "caution": "Some of these results are doubtful; see the notes after them.", "structure": {"cell": {"a": 3.226, "b": 14.851, "c": 8.986}, "sites": [["Sc", "4c", 0, 0.2473, 0.25], ["Sc", "8f", 0, 0.1065, 0.557], ["Ni", "4c", 0, 0.0531, 0.25], ["B", "4c", 0, 0.4475, 0.25], ["B", "8f", 0, 0.2721, 0.5327], ["B", "8f", 0, 0.3682, 0.651], ["B", "8f", 0, 0.4827, 0.5937]], "relaxed_in": "r²SCAN", "starting_structure": "a calculated one from the Alexandria database"}, "values": {"sites": {"Sc1": {"Vzz_1e21_V_per_m2": 2.14, "asymmetry": 0.15, "isotope": "45Sc", "quadrupole_coupling_size_MHz": 11.4, "highest_NQR_line_MHz": 2.44}, "Sc2": {"Vzz_1e21_V_per_m2": -1.07, "asymmetry": 0.68, "isotope": "45Sc", "quadrupole_coupling_size_MHz": 5.71, "highest_NQR_line_MHz": 1.16}, "Ni": {"Vzz_1e21_V_per_m2": 2.89, "asymmetry": 0.15, "isotope": "61Ni", "quadrupole_coupling_size_MHz": 11.3, "highest_NQR_line_MHz": 5.69}, "B1": {"Vzz_1e21_V_per_m2": -1.27, "asymmetry": 0.71, "Vzz_axis": "along c", "isotope": "11B", "quadrupole_coupling_size_MHz": 1.25, "highest_NQR_line_MHz": 0.673}, "B2": {"Vzz_1e21_V_per_m2": -0.25, "asymmetry": 0.81, "Vzz_axis": "towards a neighbouring B", "isotope": "11B", "quadrupole_coupling_size_MHz": 0.247, "highest_NQR_line_MHz": 0.137}, "B3": {"Vzz_1e21_V_per_m2": 0.99, "asymmetry": 0.27, "Vzz_axis": "along a", "isotope": "11B", "quadrupole_coupling_size_MHz": 0.973, "highest_NQR_line_MHz": 0.493}, "B4": {"Vzz_1e21_V_per_m2": 0.85, "asymmetry": 0.61, "Vzz_axis": "along a", "isotope": "11B", "quadrupole_coupling_size_MHz": 0.834, "highest_NQR_line_MHz": 0.442}}}, "ground_state": {"method": "r²SCAN", "program": "our DFT code", "energy_above_hull_meV_per_atom": 62, "magnetic_order": "none"}, "notes_on_the_results": {"notes": ["By Löwdin's projections, B1's p orbital along the axis of Vzz holds 0.93 electrons, and the two across it 0.89 each on average; B3's p orbital along the axis of Vzz holds 0.86 electrons, and the two across it 0.89 each on average; B4's p orbital along the axis of Vzz holds 0.89 electrons, and the two across it 0.89 each on average. These counts move charge from anions to cations, so they compare only between sites with like neighbours, and to about 0.03 electron. In our tests an imbalance of under 0.2 electron followed the gradient poorly.", "At Sc1, Sc2 and Ni, a coarser mesh of k-points may change the gradient by up to a quarter, or by 0.04 × 10²¹ V/m² where it is small.", "Where the asymmetry is near 1, Vzz's sign and axis say little."]}, "run_times": {"this_property": ["Our DFT code, r²SCAN single point with electric field gradients, 2 runs (22 atoms): 12 s (900 k-points) and 14 s (450 k-points) on 16 vCPUs (AMD EPYC).", "Our DFT code, r²SCAN single point (22 atoms, 450 k-points): 20 s on 16 vCPUs (AMD EPYC).", "Together these used 12 vCPU-minutes."]}}